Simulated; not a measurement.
{"formula": "Sc5Co4Ir", "space_group": "P4/mmm", "property": "magnetic moments under pressure", "method": {"name": "r²SCAN, from cells of slightly less and more volume with the shape and atoms relaxed, at 0 K", "program": "dft", "known_error": "In our tests of r²SCAN on three strongly magnetic metals, the net moment's fall with pressure was within 12% of the measured one in two of them, but three times too small in YFe₂, and in 29 crystals whose d ln m/d ln V was 1 or more, another meta-GGA found no magnetic order in half, and typically differed by a factor of two in the rest."}, "notes": ["The values leave out spin–orbit coupling.", "The remaining notes are on the crystal's structure and ground state.", "r²SCAN puts the magnetic metals Cr, Fe and Co too low in energy beside many of their compounds, so one that has been made can seem unstable, most of all where that element is among its competing phases.", "r²SCAN can give a metal moments that are too large, or that the real one lacks, and can choose the wrong order."], "caution": "The crystal's structure or ground state is in some doubt; see the notes after the results.", "values": {"log_moment_slope_with_log_volume": 1.97, "hydrostatic_bulk_modulus_GPa": 113}, "structure": {"cell": {"a": 3.171, "c": 15.606}, "sites": [["Sc", "1a", 0, 0, 0], ["Sc", "2g", 0, 0, 0.1978], ["Sc", "2g", 0, 0, 0.3957], ["Co", "2h", 0.5, 0.5, 0.0987], ["Co", "2h", 0.5, 0.5, 0.2963], ["Ir", "1d", 0.5, 0.5, 0.5]], "relaxed_in": "r²SCAN", "starting_structure": "a calculated one from the Alexandria database"}, "ground_state": {"method": "r²SCAN", "program": "dft", "energy_above_hull_meV_per_atom": 15, "magnetic_order": "antiferromagnetic"}, "notes_on_the_results": {"notes": ["With 2% less and more volume (steps of 0.02 in ln V), and the shape and atoms relaxed, in the same magnetic order, the pressure changes by +2.36 and −2.16 GPa, which is a bulk modulus of 113 GPa. Each 1% of volume changes a by 0.33% and c by 0.34%.", "The integral of the spin density's size, which is 0.71 μB per atom, changes by −3.99% when squeezed and by +3.90% when stretched, so d ln m/d ln V is 1.97.", "The remaining notes are on the crystal's structure and ground state.", "Against the structure on which the magnetic orders were first compared, the lowest one's relaxation strains the crystal by up to 1.6%."]}, "run_times": {"this_property": ["r²SCAN relaxation in a fixed cell, 5 runs (20 atoms, 288 k-points, spin-polarised): from 45 s (1 step) to 1.8 min (3 steps) on 16 vCPUs, summing to 6.1 min."]}}